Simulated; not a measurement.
{"formula": "KCd(CO3)2", "space_group": "C2/c", "property": "relaxed structure and formation energy", "method": {"name": "r²SCAN", "program": "dft", "known_error": "On oxides and halides in our tests, it missed measured formation enthalpies by 0.07 eV per atom and volumes by 1% on average. Its competing phases and elements may have used any of our builds. Put on one zero, their energies agreed within 0.13 meV per atom in nine of ten, but about one magnetic run in fifty ended in another state."}, "notes": ["A learned potential took the relaxation's first steps, and DFT finished it. No distortion of lower symmetry was looked for, except any that an order of spins or orbitals brings, so the crystal may be unstable against one.", "The hull is built from a list of measured and predicted phases of these elements, in the same method. Most of those were relaxed by a learned potential and then loosely by DFT, which in a few left the potential's cell as it was.", "A label such as O1 counts that element's sites, in the structure's order.", "The formation energy is relative to bcc K, hcp Cd, graphite and O₂ molecules.", "Our list of phases has no other structure of this formula, so none was compared.", "r²SCAN can give a metal moments that are too large, or that the real one lacks, and can choose the wrong order."], "caution": "Some of these results are doubtful; see the notes after them.", "values": {"formation_energy_eV_per_atom": -1.473, "energy_above_hull_meV_per_atom": 78, "cohesive_energy_eV_per_atom": 4.89, "band_gap_eV": 0.0, "states_at_fermi_level_per_eV_per_atom": 0.28, "unenhanced_sommerfeld_coefficient_mJ_per_K2_per_mol_of_atoms": 0.66, "density_g_per_cm3": 3.26, "volume_Å3_per_atom": 13.84, "magnetic_order": "ferromagnetic", "kind_of_order_is_decided_in_this_method": false, "net_moment_μB_per_formula_unit": 1.0, "dimensions_of_bonding": 3, "is_polar": false, "nearest_neighbours_Å": {"C–O": 1.27, "Cd–O": 2.25, "K–O": 2.67}, "neighbours": {"K": "8 O at 2.67 to 2.93 Å", "Cd": "6 O (2 at 2.25, 2 at 2.26 and 2 at 2.33 Å) [CdO₆ octahedron, angles 79 to 108°]", "C": "3 O (1 at 1.27 and 2 at 1.28 Å)", "O1": "1 C at 1.27 Å, 1 Cd at 2.26 Å (C–O–Cd 128°) and 1 K at 2.67 Å", "O2": "1 C at 1.28 Å, 1 Cd at 2.33 Å (C–O–Cd 132°) and 2 K at 2.78 and 2.93 Å", "O3": "1 C at 1.28 Å, 1 Cd at 2.25 Å (C–O–Cd 137°) and 1 K at 2.77 Å"}, "shortest_distances_of_other_pairs_Å": {"K–C": 3.15, "K–K": 3.94}, "lowest_mixture_of_other_formulas": [{"formula": "CdCO3", "space_group": "R-3c", "share_of_atoms": 0.5, "formation_energy_eV_per_atom": -1.508, "structure_is_from": "the Materials Project"}, {"formula": "K2C2O5", "space_group": "P2_1", "share_of_atoms": 0.45, "formation_energy_eV_per_atom": -1.768, "structure_is_from": "our own calculations"}, {"formula": "O2", "space_group": "C2/m", "share_of_atoms": 0.05, "formation_energy_eV_per_atom": -0.028, "structure_is_from": "the Materials Project"}], "energy_above_that_mixture_meV_per_atom": 78}, "structure": {"cell": {"a": 8.949, "b": 9.716, "c": 6.73, "beta": 108.97}, "sites": [["K", "4e", 0, 0.1053, 0.25], ["Cd", "4e", 0, 0.6604, 0.25], ["C", "8f", 0.2246, 0.3959, 0.2219], ["O", "8f", 0.1166, 0.3205, 0.1012], ["O", "8f", 0.1399, 0.1543, 0.6778], ["O", "8f", 0.2031, 0.4762, 0.7485]], "relaxed_in": "r²SCAN", "before_relaxation": {"source": "a calculated one from the Alexandria database", "space_group": "C2/c", "cell": {"a": 9.068, "b": 9.899, "c": 6.94, "beta": 109.65}, "sites": [["K", "4e", 0, 0.111, 0.25], ["Cd", "4e", 0, 0.6618, 0.25], ["C", "8f", 0.2244, 0.3977, 0.2188], ["O", "8f", 0.1165, 0.3227, 0.0983], ["O", "8f", 0.1402, 0.1523, 0.6795], ["O", "8f", 0.2029, 0.4755, 0.7439]]}}, "notes_on_the_results": {"notes": ["The states at the Fermi level are averaged over about 0.1 eV. Its bands overlap so little that this average may be what gives it most of them, so they and the Sommerfeld coefficient are only rough.", "A rougher run with slight opposed spins ended close enough in energy to parallel spins that those may not be the lowest, so the kind of order isn't decided.", "Through its 6 O, Cd shares corners with 6 C. Through its 3 O, C shares corners with 3 Cd. That count leaves out K.", "It has no gap, as the valence and conduction bands overlap, by at least 0.15 eV. The crystal's carriers and moments are those of holes in its anions' p bands. A functional without exact exchange spreads such holes too far, and so can a hybrid on the same symmetric structure. A real crystal would probably trap them, on single anions or in bonds between two, and not be a magnetic metal."]}, "run_times": {"relaxation_and_ground_state": ["The learned potential PET-MAD, first guess at the structure, which DFT may not use (20 atoms): 15 s on 4 vCPUs (AMD EPYC).", "r²SCAN single point, 2 runs (20 atoms): 16 s (96 k-points, light settings) and 18 s (45 k-points, spin-polarised) on 4 vCPUs (Intel Xeon).", "r²SCAN single point, 10 runs (20 atoms): from 6 s to 19 s (both of those: 96 k-points, spin-polarised, light settings) on 16 vCPUs, summing to 2.5 min.", "r²SCAN relaxation, 2 runs (20 atoms, 144 k-points): 14 s (8 steps) and 41 s (spin-polarised, 7 steps) on 16 vCPUs.", "r²SCAN single point with band energies, 3 runs (20 atoms, 324 k-points, spin-polarised): from 28 s (bands at 25 k-points) to 32 s (bands at 11 k-points) on 16 vCPUs, summing to 89 s.", "Together these used 82 vCPU-minutes."]}}